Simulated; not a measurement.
{"formula": "NaCrF6", "space_group": "Pnma", "property": "Bader charges", "method": {"name": "r²SCAN+U (U = 1 eV on Cr), with Bader's analysis of the density", "program": "our DFT code", "known_error": "In our tests on over 100 crystals, our DFT code's and VASP's mean charges of an element differed by 0.01 e in the median, and by about 0.3 e at most, in perchlorates, where our DFT code's match a calculation with all the electrons."}, "notes": ["Sites are numbered by element in the order of the structure's list, and are given only where an element's atoms differ by 0.05 e or more.", "A Bader charge is not an oxidation state: in a salt it's usually smaller, and in an alloy it also counts how the atoms share the space.", "Our own script averages the atoms' charges, and gives any maximum of the density on a bond between two like atoms of a non-metal or metalloid to those atoms.", "The remaining notes are on the crystal's structure and ground state.", "In our tests on five chlorides and bromides, the gap in r²SCAN with a U was up to 1.5 eV too narrow. We have tested no fluoride, whose gap may be several eV too narrow.", "r²SCAN+U can choose the wrong magnetic order, or give one to a crystal that really has none."], "caution": "The crystal's structure or ground state is in some doubt; see the notes after the results.", "values": {"mean_charges_e": {"Na": 0.92, "Cr": 2.5, "F": -0.57}, "charges_of_unlike_sites_e": {"F1": -0.55, "F2": -0.47, "F3": -0.57, "F4": -0.63}, "mean_basin_volumes_Å3": {"Na": 8.3, "Cr": 5.7, "F": 15.0}}, "structure": {"cell": {"a": 9.417, "b": 5.836, "c": 7.603}, "sites": [["Na", "4c", 0.0028, 0.25, 0.1651], ["Cr", "4c", 0.23, 0.25, 0.6169], ["F", "4c", 0.1653, 0.25, 0.4003], ["F", "4c", 0.305, 0.25, 0.8217], ["F", "8d", 0.1072, 0.0339, 0.6749], ["F", "8d", 0.1419, 0.5365, 0.0494]], "relaxed_in": "r²SCAN+U (U = 1 eV on Cr)", "starting_structure": "a calculated one from the Materials Project"}, "ground_state": {"method": "r²SCAN+U", "program": "our DFT code", "energy_above_hull_meV_per_atom": 0, "magnetic_order": "ferromagnetic", "kind_of_order_is_decided_in_this_method": false}, "notes_on_the_results": {"notes": ["The remaining notes are on the crystal's structure and ground state.", "The magnetic order is undecided, since the lowest states are too close to rank with confidence.", "The gap depends on the order: in r²SCAN+U and on the same k-points, another state, with opposed spins and no net moment, has a gap that is 0.13 eV wider."]}, "run_times": {"this_property": ["Our DFT code, r²SCAN+U single point with Bader charges (32 atoms, 90 k-points, spin-polarised): 59 s on 16 vCPUs (AMD EPYC)."]}}